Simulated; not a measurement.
{"formula": "Si", "space_group": "Fd-3m", "property": "barrier to an atom's migration", "of": {"atom": "Si", "mechanism": "vacancy", "path": "the easiest"}, "method": {"name": "r²SCAN in a supercell, on paths from nudged elastic bands in the learned potential PET-MAD", "program": "The DFT code, with UPET 0.3.1 and ASE 3.30 for the paths", "known_error": "Neutral vacancies in crystals with a gap weren't tested against measurements, but plain r²SCAN missed 15 measured barriers of other vacancies by 0.12 eV on average."}, "notes": ["The barrier is the least energy, above the lowest form of one isolated vacancy, at which the hops that were found join into an endless path. The energy to make the vacancy, its binding to other defects, and zero-point motion are left out.", "The supercell has 54 atoms and repeats every 11.5 Å, with the crystal's lattice held. The supercell is neutral, but its vacancy may pass charge to the crystal's bands, and a real one may be charged.", "The potential's own values come from structures that the learned potential PET-MAD relaxed and DFT didn't. The potential was trained on r²SCAN.", "The search follows a limited number of forms and hops, and can miss a lower path.", "Fixed settings of the search for hops, unless a run says otherwise: BFGS relaxes the defect's forms to 0.015 eV/Å or for 150 steps, whichever comes first. A band starts with 5 to 9 images between its ends, and has springs of 1 eV/Å² and the improved tangent. FIRE moves it to 0.3 eV/Å or for 25 steps, and then, with its top image climbing and looser limits for the others, to 0.04 eV/Å or for 80 steps. A band that passes a resting place is split there. A top image that hasn't settled is then moved on its own, by BFGS. A hop is given up if its ends relax to other places, if over 0.12 eV/Å is left on its top image, or if an atom jumps over 2.2 Å between images. In a larger cell BFGS relaxes each form and saddle to 0.01 eV/Å or for 110 steps, with a saddle kept from moving along its band. Any band still running 120 minutes into the search is stopped, and so is any relaxation at 180 minutes.", "Fixed settings of DFT's correction of a hop: it takes up to 10 quasi-Newton steps, which start from the potential's force constants and move no atom over 0.2 Å. They end once the next is predicted to change the energy by under 0.02 eV, or 0.06 after the last that is allowed, and that change is added. A saddle whose first forces reach 0.15 eV/Å (rms) is also tested by a step off it."], "caution": "Some of these results are doubtful; see the notes after them.", "structure": {"origin_choice": 2, "cell": {"a": 5.444}, "sites": [["Si", "8a", 0.125, 0.125, 0.125]], "relaxed_in": "r²SCAN", "starting_structure": "a measured one from the Crystallography Open Database"}, "values": {"barrier_eV": 0.45, "path_crosses_the_crystal": "in all three directions", "hops_calculated_in_DFT": [{"between": "two Si sites", "length_Å": 2.36, "direction": "along ⟨111⟩", "saddle_above_the_lowest_form_eV": 0.45}], "neighbours_of_the_moving_atom": {"at_the_limiting_saddle": "6 Si at 2.74 to 2.82 Å", "nearest_other_atom_there": "Si at 4.01 Å", "nearest_Si_there_had_they_not_moved": "2.92 to 3.02 Å", "nearest_Si_when_it_is_on_its_lattice_site": "4 at 2.36 Å"}, "by_the_learned_potential_alone": {"barrier_without_size_correction_eV": 0.12, "energies_along_the_limiting_hop_without_size_correction_eV": [0.01, 0.06, 0.12, 0.11, 0.11, 0.06, 0.0], "limiting_hop_bows_by_Å": 0.0}}, "ground_state": {"method": "r²SCAN", "program": "dft", "energy_above_hull_meV_per_atom": 0, "magnetic_order": "none"}, "notes_on_the_results": {"notes": ["The barrier isn't corrected for the strain between the defect and its periodic copies, which is often worth 0.1 eV. The potential's correction, from a cell of 324 atoms (20.0 Å), wasn't applied, since the potential is too far from r²SCAN here.", "The supercell's net moment is 0.5 μB with the vacancy at rest, and 0.5 at the saddle. Each was started from one pattern of spins, and other states of the spins or orbitals, which weren't searched, could shift the barrier.", "On the potential's vacancy and saddle, r²SCAN found forces of 0.14 eV/Å (rms). Relaxing them in r²SCAN moved atoms by up to 0.46 Å. That took 2 steps for the vacancy and 3 steps for the saddle.", "For such a defect a potential can be much farther from DFT than for a simple ion in a salt. The saddle that limits the potential's easiest path in the larger cell lies there at 0.01 eV, against 0.12 eV in the supercell, so the cell's size may matter more than usual.", "In the supercell the potential has 0.12 eV for the saddle that limits its own easiest path, and on the same structures, with no atom moved, a second potential, PET-OMat, has 0.05 eV.", "The remaining notes are on the crystal's structure and ground state.", "At its size, the gap in r²SCAN is typically 20 to 40% too narrow, by our tests, and can be under half the real one."]}, "run_times": {"this_property": ["The learned potential PET-MAD, relaxations and nudged elastic bands for a vacancy's hops (53 atoms, at least 1 path, minima and saddles relaxed again with 323 atoms): 1.8 min on 16 vCPUs (Intel Xeon).", "The learned potential PET-MAD, finite-difference Hessian to precondition DFT's steps, 2 runs (53 atoms): 45 to 46 s each on 4 vCPUs (AMD EPYC).", "r²SCAN single point, 7 runs (53 atoms, 4 k-points, spin-polarised): 41 to 65 s each on 4 vCPUs (Intel Xeon), summing to 5.7 min.", "r²SCAN single point (53 atoms, 4 k-points, spin-polarised): 33 s on 16 vCPUs (Intel Xeon).", "Together these used 66 vCPU-minutes."]}}